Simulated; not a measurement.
{"step": "MoF* → Mo* + F*", "face": "Mo(321)", "about": "Part of a network of reactions for the thermal atomic layer deposition of Mo on itself. The slab was cut from the crystal at rev-vdW-DF2's lattice (a = 3.149 Å), and is 8.2 Å thick, with its lowest 45% of atoms held. It has narrow (110) terraces, between close-packed steps. In rev-vdW-DF2's tests of this slab with Cl, CO and an adatom, a finer k-mesh than the energies' moved an energy of adsorption by up to 0.02 eV (0.9%), a wider cell (where the site was the same) by 0.010 eV (0.5%), and more held layers by 0.007 eV (0.4%), where the percentages are of those energies' mean size.", "method": "Plane-wave PAW DFT in our DFT code. rev-vdW-DF2 made the structures and vibrations, from starts that learned potentials proposed, and r²SCAN+rVV10, optB88-vdW and RPBE are single points on those structures. optB88-vdW is close kin to rev-vdW-DF2, so their agreement shows little, and RPBE has no dispersion, so it binds large fragments too weakly. A star marks what is adsorbed. Each fragment is alone in its cell on a clean face, where a film that grows is crowded and rough. Energies are electronic, with no zero-point energy unless they say so. The slab is Mo66, with its lowest 30 atoms held, in a cell of 1.11 nm² by 22.5 Å, with a dipole correction. Its k-mesh is 2×2 shifted for structures and 3×3 for energies, which are extrapolated from a Gaussian smearing of 0.2 eV. Each energy had a search for lower electronic states. rev-vdW-DF2's also tested for a magnet, and the other methods have spin only where it found one. Wavenumbers are with the slab held still, so by the reduced mass the stretch of a bond to one of its atoms is too low, by up to about half where that atom is much the lighter. Reactants and products are each at their lowest found, and apart, from runs that aren't among those timed here. Atoms count as bonded within 1.22 times the sum of their covalent radii plus 0.1 Å, and hollows of different stacking aren't told apart.", "search": "The learned potential PET-MAD began 18 scans and 40 guesses with the bonds half made, and refined the lowest, which it also tried at 24 other places. Another learned potential climbed from 32 copies of the lowest tops. DFT tried 4 of the lowest paths, and a lower one may exist. Moves between sites and conformers are taken to be faster than the step. One calculator jumped between all these structures, which is the likely cause of any warning on its trajectory's energy.", "known_errors": ["Against 15 barriers of small molecules on Ru, Rh, Ir and NiAl, derived from measurements (three are those of functionals that match molecular beams, one of them RPBE), the mean absolute error was 0.41 eV (46% of the mean size) in rev-vdW-DF2, 0.50 (55%) in r²SCAN+rVV10, 0.35 (39%) in optB88-vdW and 0.16 (18%) in RPBE. On average rev-vdW-DF2 put the 7 from the gas 0.56 eV (77%) too low, the 5 splittings on the surface 0.29 eV (31%) too low and the 3 recombinations 0.28 eV (22%) too high. In rev-vdW-DF2, 29 differences between them of over 0.2 eV (0.87 on average) were 58% off, and 86% had the right sign. So rev-vdW-DF2 missed our pass mark (0.2 eV and 25%, with differences under 50% off and 85% right in sign). RPBE met it. Trends between faces are barely tested. No measured case had a halogen, a precursor or a large ligand, or was on Mo or a silicide.", "In all 26 whole reactions that were checked against tabulated enthalpies (of metal halides, carbonyls and RuO₄), all four methods put the way from the gaseous precursor to the film too far uphill, by a mean 1.6 to 1.9 eV a molecule (47% to 57% of the mean size). Their spread doesn't show this error, and how it's shared among the steps is unknown.", "A random 162 steps were searched again on PET-MAD alone, about three times as hard and from another seed. In rev-vdW-DF2 its top was over 0.1 eV lower (about 14% of a typical barrier) in 24, and that much higher in 11. Only 10 of the lower ones were converged saddles that lead to the products, and those were at most 0.5 eV lower.", "As a test of the program alone, VASP made r²SCAN+rVV10 single points on the same structures for 1099 steps of smaller fragments without spin. Its barriers differed from our DFT code's by a mean 0.004 eV (0.6% of their mean size), and by at most 0.03."], "outcome": "The top is a saddle that was converged on DFT's forces, with a negative curvature along its mode. DFT relaxations from its two sides gave the structures before and after it. Those could stop at 0.05 eV/Å, so either may be a shelf and no true minimum.", "top_above_the_reactants_eV": {"rev-vdW-DF2": 0.36, "r²SCAN+rVV10": 0.3, "optB88-vdW": 0.36, "RPBE": 0.44, "range": "0.14 eV, 38% of their mean size (0.06 eV without RPBE)"}, "reaction_energy_eV": {"rev-vdW-DF2": -0.21, "r²SCAN+rVV10": -0.3, "optB88-vdW": -0.21, "RPBE": -0.1, "range": "0.20 eV, 98% of their mean size (0.09 eV without RPBE)", "signs": "agree"}, "rates": {"about": "By transition-state theory, at kT/h over the highest in free energy of the top and the two sides, with no tunnelling, diffusion or count of equivalent paths. Where two fragments meet, a constant is per site, and is to be multiplied by both coverages. The adsorbate's atoms vibrate harmonically on a rigid slab, with imaginary modes and those under 50 cm⁻¹ raised to that, which understates the entropy of what is loosely bound.", "°C": [200, 300, 400], "forward": {"rev-vdW-DF2_zero_point_change_to_the_top_eV": -0.02, "rev-vdW-DF2_prefactor_over_the_top_at_300_°C_per_s": "2.5e+12", "log10_rate_constant_per_s": {"rev-vdW-DF2": [8.7, 9.3, 9.8], "r²SCAN+rVV10": [9.4, 9.9, 10.3], "optB88-vdW": [8.7, 9.4, 9.9], "RPBE": [7.8, 8.6, 9.2], "range": [1.6, 1.3, 1.1], "range_without_RPBE": [0.7, 0.6, 0.5]}}, "backward": {"rev-vdW-DF2_zero_point_change_to_the_top_eV": -0.01, "rev-vdW-DF2_prefactor_over_the_top_at_300_°C_per_s": "6.9e+12", "log10_rate_constant_per_s": {"rev-vdW-DF2": [6.9, 7.9, 8.7], "r²SCAN+rVV10": [6.6, 7.7, 8.5], "optB88-vdW": [6.9, 8.0, 8.7], "RPBE": [7.2, 8.2, 8.9], "range": [0.6, 0.5, 0.4], "range_without_RPBE": [0.3, 0.3, 0.2]}}}, "in_rev-vdW-DF2": {"apart": {"MoF*": "Mo to 6 Mo", "Mo*": "Mo to 6 Mo", "F*": "F to 2 Mo"}, "along_the_path": {"before": {"eV_against_the_top_on_the_structures_mesh": -0.25, "parting_Mo1–F2_Å": 2.15, "bonded": "Mo to 6 Mo; F to 1 Mo"}, "top": {"eV_against_the_top_on_the_structures_mesh": 0.0, "parting_Mo1–F2_Å": 2.64, "bonded": "Mo to 6 Mo; F to 1 Mo"}, "after": {"eV_against_the_top_on_the_structures_mesh": -0.5, "parting_Mo1–F2_Å": 3.7, "bonded": "Mo to 6 Mo; F to 2 Mo"}}, "at_the_top": {"bonds_to_the_slab_Å": {"Mo1–Mo(s)": [2.43, 2.48, 2.65, 2.9, 2.99, 3.16], "F2–Mo(s)": [2.02]}, "bader_charge_e": -0.67, "bader_charges_e": {"Mo1": 0.04, "F2": -0.72}, "work_function_eV": {"clean": 4.45, "with_it": 4.53}, "d_band_centre_of_the_bonded_atoms_when_clean_eV": -0.2, "largest_move_of_a_slab_atom_Å": 0.12, "wavenumbers_cm-1": "152i 58 107 122 209 433", "structure_Å": "Mo1 0.00 0.00 0.71; F2 0.00 -2.38 1.85; Mo(s) -1.04 0.26 -1.48; Mo(s) 0.97 -1.65 -1.47; Mo(s) -0.09 2.65 -0.66; Mo(s) 1.91 0.77 -0.69; Mo(s) -3.03 -0.57 0.02; Mo(s) -1.03 -2.37 0.11"}}, "run_times": ["a search for a fragment's poses with the learned potential PET-MAD (68 atoms): 213 s on 16 vCPUs (Intel Xeon).", "a search for a step's saddles with the learned potential PET-MAD (68 atoms): 462 s on 16 vCPUs (AMD EPYC).", "rev-vdW-DF2 search for a saddle and its ends in our DFT code, with the learned potential PET-MAD choosing the steps, 2 runs (68 atoms): 746 to 1,265 s each on 16 vCPUs (AMD EPYC, Intel Xeon).", "rev-vdW-DF2 relaxation of a slab in our DFT code (66 atoms): 29 s on 16 vCPUs (AMD EPYC).", "rev-vdW-DF2 single point on a slab in our DFT code, with a search for lower electronic states, 3 runs (66 to 68 atoms): 15 to 401 s each on 16 vCPUs (AMD EPYC, Intel Xeon).", "r²SCAN+rVV10 single point on a slab in our DFT code, with a search for lower electronic states, 2 runs (66 to 68 atoms): 109 to 149 s each on 16 vCPUs (AMD EPYC, Intel Xeon).", "optB88-vdW single point on a slab in our DFT code, with a search for lower electronic states, 2 runs (66 to 68 atoms): 31 to 51 s each on 16 vCPUs (AMD EPYC, Intel Xeon).", "RPBE single point on a slab in our DFT code, with a search for lower electronic states, 2 runs (66 to 68 atoms): 29 to 37 s each on 16 vCPUs (AMD EPYC).", "searches for saddles and their ends with a learned potential, and not DFT (68 atoms): 25 s on one shared H100.", "rev-vdW-DF2 force constants of an adsorbate by finite differences in our DFT code (68 atoms): 580 s on 16 vCPUs (Intel Xeon)."]}